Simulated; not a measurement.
{"formula": "LiPr4Ge4", "space_group": "Pnma", "property": "electric field gradients and quadrupole couplings", "method": {"name": "r²SCAN", "program": "our DFT code", "known_error": "In our tests on 74 crystals, 83 quadrupole couplings of various elements lay typically 10% from the measured ones, and within 25% four times in five, though small ones can be far off."}, "notes": ["The gradients are for atoms at rest. Vzz is the tensor's principal value of largest size. A coupling is the size of eQVzz/h, for the isotope's tabulated quadrupole moment Q (Stone, IAEA, INDC(NDS)-0833, 2021). A site's number counts its element's sites in the structure's order.", "In our tests on five metals of lanthanides with 4f in the core, each relaxed in both codes, our DFT code's and VASP's gradients at atoms other than the lanthanide and Pt differed by up to a quarter, and small ones and their asymmetries by more.", "Any hyperfine field from the 4f moments of Pr is left out.", "The remaining notes are on the crystal's structure and ground state.", "Pr is calculated as trivalent, with its 4f electrons held in the core, so their moment and levels are left out. Its PAW file is pslibrary's, regenerated with an added f projector that was set by agreement with VASP."], "caution": "Some of these results are doubtful; see the notes after them.", "values": {"sites": {"Li": {"Vzz_1e21_V_per_m2": -0.06, "asymmetry": 0.83, "Vzz_axis": "towards a neighbouring Ge", "isotope": "7Li", "quadrupole_coupling_size_MHz": 0.061, "highest_NQR_line_MHz": 0.034}, "Pr1": {"Vzz_1e21_V_per_m2": null}, "Pr2": {"Vzz_1e21_V_per_m2": null}, "Ge1": {"Vzz_1e21_V_per_m2": 7.47, "asymmetry": 0.63, "isotope": "73Ge", "quadrupole_coupling_size_MHz": 35.4, "highest_NQR_line_MHz": 5.71}, "Ge2": {"Vzz_1e21_V_per_m2": 10.2, "asymmetry": 0.49, "isotope": "73Ge", "quadrupole_coupling_size_MHz": 48.5, "highest_NQR_line_MHz": 7.92}, "Ge3": {"Vzz_1e21_V_per_m2": 10.1, "asymmetry": 0.9, "isotope": "73Ge", "quadrupole_coupling_size_MHz": 47.8, "highest_NQR_line_MHz": 7.42}}}, "structure": {"cell": {"a": 7.509, "b": 15.356, "c": 8.052}, "sites": [["Li", "4c", 0.1601, 0.25, 0.0334], ["Pr", "8d", 0.0285, 0.6025, 0.6903], ["Pr", "8d", 0.1765, 0.6278, 0.1802], ["Ge", "4c", 0.0148, 0.25, 0.5797], ["Ge", "4c", 0.2672, 0.25, 0.3702], ["Ge", "8d", 0.1548, 0.0361, 0.9689]], "relaxed_in": "r²SCAN", "starting_structure": "a calculated one from the Materials Project"}, "ground_state": {"method": "r²SCAN", "program": "our DFT code", "energy_above_hull_meV_per_atom": 0, "magnetic_order_without_4f_moments": "none"}, "notes_on_the_results": {"notes": ["In 10²¹ V/m², Vzz comes out as +8.58 (asymmetry 0.71) at Pr1 and −3.26 (asymmetry 0.96) at Pr2. That isn't given as a value, since the 4f electrons are frozen as a round shell, which leaves out their own gradient.", "At Ge1, Ge2 and Ge3, a coarser mesh of k-points may change the gradient by up to a quarter, or by 0.04 × 10²¹ V/m² where it is small.", "Where the asymmetry is near 1, Vzz's sign and axis say little."]}, "run_times": {"this_property": ["Our DFT code, r²SCAN single point with electric field gradients, 2 runs (36 atoms): 28 s (64 k-points) and 38 s (120 k-points) on 16 vCPUs (AMD EPYC)."]}}